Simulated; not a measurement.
{"material": "amorphous SiO₂/largely crystalline HfO₂ with an oxide layer of 50% B and 50% In", "family": "dipole layers between amorphous silica and largely crystalline hafnia", "design": {"dopant": "B", "codopant": "In", "share": 50}, "added_cations_1e14_per_cm2": {"B": 3.63, "In": 3.63}, "method": "Learned potentials made this structure. NEP89 quenched the two films, and PET-MAD relaxed them, and then, with every mass set to 25 u, melted the middle of the stack at 5000 K, held it at 3200 K for 4.5 ps, cooled it to 1400 K in 9 ps and then to 100 K, and relaxed it. r²SCAN at 500 eV (PAW, Γ point, dipole correction) then relaxed it for up to 12 steps, towards 0.12 eV/Å. Atoms tagged 0 stayed where the potentials put them, and those tagged 2 moved as one body. The undoped stacks' and crystalline oxides' values were calculated beforehand in the DFT code, with the same PAW files. A threshold shift is the vacuum step of a blank, which is the same stack with a layer of HfO₂, less this stack's.", "check_against_measurements": "This method missed its check: for six elements, differences between mean shifts were 0.32 V off, where 0.25 was allowed and predicting no change gives 0.44. That supports a large change's direction, and not its size. The other quantities are unchecked. No measured shift was compared for B. No measured shift was compared for In.", "limits": "There is no silicon channel, gate metal or fixed charge, and the layer was put at the interface by hand. The potentials have no explicit long-range electrostatics. PET-MAD's energies favour large dipoles more than r²SCAN's do, so it probably exaggerates differences between layers. The slab's free faces can set its gap. The melt's height is fixed by an assumed volume for each oxide, which the added thickness mostly repeats.", "note": "This is one small glass. Its step scatters from glass to glass by 0.6 to 1.2 V, depending on the layer, so only the mean of many is a prediction. A state's shares are as the DFT code divides it among the atoms, and another division would give other shares.", "zero_of_the_shifts": "The blank only adds HfO₂ to HfO₂, which should shift nothing, yet its vacuum step lies 0.26 ± 0.05 V from that of the stack with no layer, for an unknown cause. So the zero of these shifts is unsure by about that much, and those from the blank were mostly more negative than the measured ones. This layer's mean shift is negative from the blank and positive from the stack with no layer, so the calculation doesn't show which way it moves a threshold.", "threshold_shift_of_all_cells_V": {"mean": -0.071, "standard_error": 0.074, "cells": 126, "mean_from_the_stack_with_no_layer": 0.189}, "r2SCAN": {"vacuum_step_hafnia_less_silica_eV": -1.801, "slab_gap_eV": 2.659, "highest_filled_state_shares": {"O": 0.95, "Si": 0.02, "Hf": 0.02, "B": 0.01, "In": 0.01}, "lowest_empty_state_shares": {"O": 0.5, "Si": 0.0, "Hf": 0.09, "B": 0.01, "In": 0.4}, "threshold_shift_V": -0.202, "largest_force_left_eV_per_angstrom": 0.11, "dopants": {"B": {"effective_coordination_number": 2.95, "oxygen_bond_angstrom": 1.37, "share_of_its_oxygens_on_Si": 0.33, "share_of_its_oxygens_on_Hf": 0.67}, "In": {"effective_coordination_number": 4.26, "oxygen_bond_angstrom": 2.096, "share_of_its_oxygens_on_Si": 0.41, "share_of_its_oxygens_on_Hf": 0.59}}, "Si_O_Si_bridges": 41, "oxygens_on_one_Si": 14, "O_O_bonds": 0}, "structure_from_the_learned_potentials": {"cell_angstrom": [10.5, 10.5, 30.0], "elements": "O O Si O Si Si Si O O O O Si O O O O O O O Si O Si O Si O Si Si O O Si O Si O O O O O Si O O Si O Si Si O O Si O O O O Si Si O O O Si O Si O O O O O O O O Si O Si Si O Hf O O Hf O Hf O O Hf O Hf O O O O O Hf Hf O O Hf O O O O Hf O O Hf O O O O O O O Hf Hf O O O O Hf O Hf O Hf Hf O O Hf Hf Hf O O Hf O O Hf O Hf O O O O Hf O Hf O O O O B O O O B O O B In O O O O B In O O O In In", "tags": "01110001101101101001010101101101101111000100010111111011000110001001110122111111122221211221121121211211112212212122222112221121222221112211212111111111111111111111", "positions_angstrom": [[1.367, 3.552, 9.518], [9.842, 2.224, 10.72], [6.756, 5.044, 10.043], [9.409, 3.399, 15.201], [2.68, 0.043, 7.723], [1.785, 3.06, 8.022], [7.221, 2.867, 6.407], [5.343, 9.644, 13.743], [8.91, 8.881, 11.268], [1.906, 1.447, 7.955], [6.45, 8.517, 11.576], [5.597, 8.234, 14.521], [5.672, 4.278, 9.11], [7.156, 7.913, 14.787], [5.09, 7.167, 13.37], [3.459, 10.0, 9.069], [0.652, 1.664, 16.899], [0.466, 3.497, 7.096], [2.461, 7.602, 9.048], [0.835, 9.494, 14.088], [6.526, 1.433, 6.005], [0.071, 4.482, 15.12], [8.234, 2.994, 7.759], [7.504, 9.598, 11.06], [9.153, 5.465, 7.029], [5.334, 7.386, 11.769], [7.771, 1.259, 13.261], [6.089, 9.77, 7.239], [7.386, 0.481, 11.87], [5.02, 0.7, 13.987], [8.081, 5.749, 9.347], [10.491, 8.839, 11.313], [0.463, 9.807, 12.547], [5.876, 3.805, 6.62], [6.409, 1.488, 14.137], [8.841, 0.465, 14.124], [5.896, 6.031, 11.035], [0.601, 3.307, 10.917], [10.291, 7.312, 8.342], [7.688, 7.738, 7.817], [4.943, 3.433, 7.93], [4.051, 1.445, 12.984], [8.811, 6.591, 8.15], [9.366, 3.856, 6.876], [3.839, 0.305, 6.575], [3.937, 8.011, 11.15], [5.399, 0.698, 6.972], [1.645, 3.016, 12.08], [9.994, 4.458, 11.421], [4.835, 6.008, 15.95], [4.285, 4.426, 14.285], [0.117, 6.865, 13.346], [8.8, 3.305, 11.448], [5.242, 8.067, 9.029], [7.418, 3.821, 10.843], [9.097, 7.168, 13.765], [3.756, 8.474, 9.601], [8.5, 3.417, 5.487], [6.584, 8.789, 8.407], [1.503, 3.735, 15.446], [0.386, 7.308, 11.801], [1.533, 9.385, 7.426], [3.312, 3.668, 7.72], [7.314, 9.8, 9.456], [2.188, 10.392, 14.318], [0.505, 9.265, 9.819], [5.182, 1.82, 8.162], [0.581, 5.592, 17.778], [8.34, 2.715, 12.862], [1.593, 2.92, 16.897], [1.046, 8.33, 8.605], [1.116, 7.87, 14.206], [8.486, 9.636, 22.979], [4.988, 0.572, 24.506], [2.419, 6.79, 20.276], [7.784, 1.705, 18.587], [10.344, 5.882, 19.197], [5.196, 6.924, 17.683], [6.947, 5.668, 17.926], [4.955, 9.374, 20.913], [10.115, 3.634, 20.028], [10.233, 5.504, 22.697], [1.482, 4.385, 22.983], [3.236, 0.248, 22.694], [3.234, 5.495, 22.688], [6.441, 3.301, 19.184], [10.236, 0.253, 22.686], [8.853, 9.441, 20.712], [3.213, 5.009, 20.228], [6.736, 6.971, 24.079], [1.484, 0.57, 24.507], [4.97, 8.479, 16.028], [10.343, 0.152, 19.693], [1.481, 3.012, 24.457], [5.569, 1.226, 17.795], [3.718, 2.405, 19.723], [4.981, 3.014, 24.461], [4.843, 3.113, 17.783], [3.234, 2.97, 22.501], [6.777, 0.552, 20.012], [6.87, 5.363, 19.921], [8.483, 5.824, 24.513], [8.937, 3.61, 18.329], [1.45, 4.247, 20.836], [1.202, 4.069, 18.067], [1.442, 1.508, 19.683], [10.234, 8.227, 22.5], [6.735, 8.225, 22.496], [6.771, 8.795, 20.162], [10.236, 6.974, 24.085], [4.985, 5.822, 24.502], [5.605, 6.946, 19.87], [10.236, 2.977, 22.499], [4.144, 5.036, 18.432], [3.236, 6.969, 24.076], [3.235, 8.221, 22.492], [10.236, 1.72, 24.081], [6.737, 0.252, 22.689], [6.736, 1.718, 24.084], [4.605, 9.992, 17.507], [9.276, 1.805, 20.146], [8.486, 0.57, 24.507], [1.485, 9.635, 22.978], [3.235, 1.718, 24.085], [10.048, 7.626, 20.38], [9.147, 0.307, 18.046], [8.484, 8.266, 24.452], [3.16, 8.645, 20.28], [4.984, 8.263, 24.45], [8.487, 3.012, 24.454], [4.984, 4.381, 22.982], [6.736, 5.5, 22.691], [8.485, 4.387, 22.984], [4.182, 0.574, 15.47], [0.006, 9.668, 15.501], [8.514, 4.471, 20.883], [1.487, 8.264, 24.451], [4.986, 9.635, 22.978], [5.076, 4.47, 20.93], [7.943, 4.227, 16.532], [1.487, 5.823, 24.508], [8.141, 7.088, 20.228], [6.73, 2.973, 22.503], [0.469, 5.362, 13.836], [2.927, 10.464, 15.44], [5.763, 3.859, 16.134], [0.077, 8.7, 18.767], [1.635, 6.663, 17.269], [2.792, 1.336, 19.541], [3.728, 8.232, 18.374], [1.328, 9.424, 20.837], [4.936, 4.789, 15.396], [1.044, 8.554, 16.92], [6.235, 8.871, 18.231], [3.309, 0.103, 19.181], [10.076, 5.386, 16.468], [7.801, 5.637, 15.082], [8.004, 6.858, 14.555], [9.428, 1.097, 15.941], [2.625, 9.888, 16.63], [3.125, 2.54, 17.044], [7.715, 2.191, 16.629], [3.078, 3.154, 13.406], [5.607, 2.09, 20.768]]}, "structure_after_r2SCAN": {"cell_angstrom": [10.5, 10.5, 30.0], "elements": "O O Si O Si Si Si O O O O Si O O O O O O O Si O Si O Si O Si Si O O Si O Si O O O O O Si O O Si O Si Si O O Si O O O O Si Si O O O Si O Si O O O O O O O O Si O Si Si O Hf O O Hf O Hf O O Hf O Hf O O O O O Hf Hf O O Hf O O O O Hf O O Hf O O O O O O O Hf Hf O O O O Hf O Hf O Hf Hf O O Hf Hf Hf O O Hf O O Hf O Hf O O O O Hf O Hf O O O O B O O O B O O B In O O O O B In O O O In In", "tags": "01110001101101101001010101101101101111000100010111111011000110001001110122111111122221211221121121211211112212212122222112221121222221112211212111111111111111111111", "positions_angstrom": [[1.367, 3.552, 9.518], [9.921, 2.192, 10.785], [6.784, 5.01, 10.036], [9.788, 3.306, 15.062], [2.68, 0.043, 7.723], [1.785, 3.06, 8.022], [7.221, 2.867, 6.407], [5.536, 9.561, 13.696], [8.972, 8.909, 11.328], [1.906, 1.447, 7.955], [6.52, 8.458, 11.522], [5.788, 8.127, 14.428], [5.672, 4.278, 9.11], [7.348, 7.762, 14.579], [5.142, 7.114, 13.316], [3.459, 10.0, 9.069], [1.079, 1.56, 16.65], [0.466, 3.497, 7.096], [2.461, 7.602, 9.048], [1.121, 9.386, 14.006], [6.526, 1.433, 6.005], [0.426, 4.407, 14.984], [8.234, 2.994, 7.759], [7.552, 9.584, 11.054], [9.153, 5.465, 7.029], [5.373, 7.361, 11.721], [7.902, 1.221, 13.249], [6.089, 9.77, 7.239], [7.433, 0.467, 11.867], [5.205, 0.609, 13.968], [8.081, 5.749, 9.347], [10.551, 8.825, 11.312], [0.662, 9.756, 12.511], [5.876, 3.805, 6.62], [6.584, 1.386, 14.193], [9.047, 0.437, 14.02], [5.915, 5.991, 11.016], [0.674, 3.288, 10.952], [10.291, 7.312, 8.342], [7.688, 7.738, 7.817], [4.943, 3.433, 7.93], [4.226, 1.367, 12.98], [8.811, 6.591, 8.15], [9.366, 3.856, 6.876], [3.839, 0.305, 6.575], [3.965, 8.012, 11.147], [5.399, 0.698, 6.972], [1.777, 3.027, 12.073], [10.058, 4.438, 11.449], [5.206, 5.873, 15.837], [4.666, 4.254, 14.171], [0.384, 6.805, 13.257], [8.862, 3.29, 11.458], [5.242, 8.067, 9.029], [7.488, 3.788, 10.806], [9.415, 7.136, 13.793], [3.756, 8.474, 9.601], [8.5, 3.417, 5.487], [6.584, 8.789, 8.407], [1.886, 3.678, 15.277], [0.49, 7.284, 11.709], [1.533, 9.385, 7.426], [3.312, 3.668, 7.72], [7.314, 9.8, 9.456], [2.458, 10.275, 14.292], [0.505, 9.265, 9.819], [5.182, 1.82, 8.162], [0.977, 5.467, 17.659], [8.366, 2.722, 12.872], [1.998, 2.828, 16.717], [1.046, 8.33, 8.605], [1.449, 7.776, 14.069], [8.915, 9.449, 22.872], [5.417, 0.385, 24.399], [2.843, 6.621, 20.182], [8.206, 1.562, 18.48], [10.765, 5.731, 19.092], [5.571, 6.759, 17.587], [7.349, 5.534, 17.818], [5.376, 9.207, 20.806], [10.539, 3.474, 19.904], [10.662, 5.317, 22.591], [1.91, 4.198, 22.876], [3.665, 0.061, 22.588], [3.663, 5.309, 22.581], [6.858, 3.153, 19.065], [10.665, 0.066, 22.58], [9.266, 9.284, 20.626], [3.634, 4.839, 20.131], [7.164, 6.785, 23.973], [1.912, 0.383, 24.401], [5.267, 8.356, 15.966], [10.739, -0.001, 19.608], [1.91, 2.826, 24.35], [5.955, 1.073, 17.687], [4.099, 2.285, 19.586], [5.409, 2.827, 24.354], [5.26, 2.964, 17.649], [3.662, 2.783, 22.394], [7.187, 0.4, 19.901], [7.304, 5.208, 19.811], [8.912, 5.637, 24.407], [9.353, 3.479, 18.22], [1.866, 4.083, 20.722], [1.6, 3.945, 17.908], [1.824, 1.376, 19.55], [10.663, 8.04, 22.394], [7.163, 8.038, 22.39], [7.182, 8.638, 20.04], [10.664, 6.787, 23.978], [5.414, 5.636, 24.396], [6.023, 6.776, 19.781], [10.665, 2.79, 22.393], [4.563, 4.894, 18.337], [3.665, 6.782, 23.969], [3.664, 8.035, 22.385], [10.665, 1.534, 23.974], [7.165, 0.066, 22.582], [7.165, 1.532, 23.978], [4.958, 9.844, 17.432], [9.672, 1.652, 20.049], [8.915, 0.384, 24.4], [1.914, 9.449, 22.872], [3.664, 1.532, 23.978], [10.462, 7.46, 20.281], [9.596, 0.191, 17.934], [8.913, 8.079, 24.346], [3.568, 8.485, 20.188], [5.413, 8.077, 24.343], [8.916, 2.825, 24.348], [5.413, 4.194, 22.875], [7.165, 5.313, 22.584], [8.914, 4.201, 22.878], [4.42, 0.449, 15.464], [0.252, 9.533, 15.392], [8.944, 4.309, 20.779], [1.916, 8.077, 24.344], [5.415, 9.448, 22.872], [5.506, 4.285, 20.826], [8.317, 4.12, 16.424], [1.916, 5.636, 24.402], [8.555, 6.934, 20.098], [7.159, 2.787, 22.397], [0.783, 5.307, 13.708], [3.176, 10.33, 15.433], [6.157, 3.741, 16.015], [0.435, 8.543, 18.679], [2.012, 6.556, 17.15], [3.179, 1.215, 19.427], [4.131, 8.078, 18.309], [1.722, 9.254, 20.728], [5.313, 4.655, 15.269], [1.301, 8.41, 16.8], [6.619, 8.719, 18.124], [3.705, -0.028, 19.113], [10.458, 5.286, 16.355], [8.12, 5.54, 15.006], [8.273, 6.763, 14.469], [9.795, 1.004, 15.799], [2.901, 9.718, 16.608], [3.53, 2.487, 16.884], [8.104, 2.082, 16.534], [3.285, 3.107, 13.345], [6.001, 1.943, 20.634]]}, "run_times": ["melt and quench of 2 cells with the learned potential PET-MAD, 64 runs (164 atoms): 2,041 to 6,182 s each on 4 vCPUs (AMD EPYC, Intel Xeon).", "r²SCAN relaxation, 128 runs (164 atoms): 115 to 1,090 s each on 16 vCPUs (AMD EPYC, Intel Xeon).", "HSE06 single point, 4 runs (164 atoms): 442 to 849 s each on 16 vCPUs (AMD EPYC, Intel Xeon)."]}